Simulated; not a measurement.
{"formula": "RuMo2Te4", "space_group": "P1", "property": "spin–orbit splittings at the band edges", "method": {"name": "r²SCAN with spin–orbit coupling", "program": "dft", "known_error": "In our tests on 11 semiconductors with no atom heavier than tellurium, r²SCAN's split-off energies were typically 5% under the measured ones (in Carrier and Wei, arXiv:cond-mat/0403409), while its gaps are usually too narrow, and its spin splittings have had only one test against measurement (Sakano et al., arXiv:1205.3005)."}, "notes": ["The bands, and so the gap, were made self-consistent with spin–orbit coupling, with no atom moved.", "Coordinates of k are in the reciprocal axes of the conventional cell.", "The remaining notes are on the crystal's structure and ground state.", "The ground state's two gaps alone don't show whether spin–orbit coupling has inverted the bands.", "With spin–orbit coupling a gap in r²SCAN+rVV10 is usually too narrow, unless the bands are inverted, so it needn't be nearer the real one than the gap without."], "caution": "Some of these results are doubtful; see the notes after them.", "structure": {"cell": {"a": 7.051, "b": 7.095, "c": 7.111, "alpha": 92.85, "beta": 93.66, "gamma": 94.91}, "sites": [["Ru", "1a", 0, 0, 0], ["Ru", "1a", 0.13, 0.6917, 0.1632], ["Mo", "1a", 0.0845, 0.4937, 0.8184], ["Mo", "1a", 0.2976, 0.8293, 0.8626], ["Mo", "1a", 0.7915, 0.653, 0.9496], ["Mo", "1a", 0.9589, 0.7896, 0.6578], ["Te", "1a", 0.1654, 0.1287, 0.6881], ["Te", "1a", 0.2814, 0.6252, 0.522], ["Te", "1a", 0.33, 0.0272, 0.2009], ["Te", "1a", 0.4191, 0.5072, 0.0341], ["Te", "1a", 0.6686, 0.9776, 0.7855], ["Te", "1a", 0.7424, 0.4486, 0.6138], ["Te", "1a", 0.8242, 0.8535, 0.2853], ["Te", "1a", 0.9182, 0.3547, 0.1436]], "relaxed_in": "r²SCAN+rVV10", "starting_structure": "a calculated one from the Materials Project"}, "values": {"r²SCAN_gap_without_the_coupling_eV": 0.27, "r²SCAN_gap_with_the_coupling_eV": 0.13, "valence_top_at": "near k = (0.06, 0.06, 0.08)", "conduction_bottom_at": "near k = (0, 0.44, −0.51)", "valence_spin_splitting_meV": 140, "valence_spin_splitting_coefficient_α_eV_Å": 0.9, "conduction_spin_splitting_meV": 20, "conduction_spin_splitting_coefficient_α_eV_Å": 0.26}, "ground_state": {"method": "r²SCAN+rVV10", "program": "dft", "energy_above_hull_meV_per_atom": 34, "magnetic_order": "none"}, "notes_on_the_results": {"notes": ["In so narrow a gap the coupling may have inverted the bands, which this calculation doesn't check.", "r²SCAN's gap with the coupling, 0.13 eV, is well under HSE06's with spin–orbit coupling, 0.35, which can make the spin splittings many times too large.", "Without the coupling, the valence edge at Γ has three levels within 482 meV. With it, the second pair of levels there lies 226 meV lower than the first, and the third 810 meV lower. The closest fit to one threefold level has a split-off energy of 591 meV. That doesn't count as a value, since levels so far apart may be unrelated, and fit by chance.", "Without the coupling, the conduction edge isn't a threefold level that lies clear of the other bands, so it gets no split-off energy.", "Spins at the valence edge: the band's two branches lie 136 meV apart. The edge lies 0.108 Å⁻¹ from Γ, where time reversal makes them meet, and 50 meV higher than the band there. Near Γ they part by 2αk, with a linear coefficient α of 0.90 eV Å roughly along [1 0 3], 0.46 roughly along [3 1 −1], and 0.09 at right angles to both. The spins keep mostly to one axis, roughly along [1 3 2]. Their component along it makes up 94% of their squared length, with each direction of k weighted by its splitting squared. But the spin–orbit field that splits the branches keeps less to one axis than the spins do, since they follow it more fully along some axes than along others. The field's share, which is the largest α² over the sum of α² along α's three principal axes, is 79%, and counts as the overall share. Rashba's pattern makes up 33% of the spins' squared length, with the same weights.", "Spins at the conduction edge: the band's two branches lie 20 meV apart. The edge lies 0.052 Å⁻¹ from the zone-boundary point k = (0, 0.5, −0.5), where time reversal makes them meet, and 4.2 meV lower than the band there. Near that point they part by 2αk, with a linear coefficient α of 0.26 eV Å roughly along [1 1 0] and 0.09 across it. The spins mix Rashba's pattern with a radial one. Their component along any one axis makes up at most 86% of their squared length, with each direction of k weighted by its splitting squared. Rashba's pattern makes up 66% of the spins' squared length, with the same weights.", "The remaining notes are on the crystal's structure and ground state.", "The crystal lies 34 meV per atom above another structure of this formula, one built by analogy with a form of RuMo₂Se₄, in space group P-1.", "In r²SCAN+rVV10, a gap as narrow as this crystal's is often half the real one, or less."]}, "run_times": {"this_property": ["r²SCAN single point, 2 runs (14 atoms): 44 s (120 k-points) and 53 s (36 k-points) on 4 vCPUs (AMD EPYC).", "r²SCAN single point with band energies, 2 runs (14 atoms, 90 k-points): 13 s (bands at 39 k-points) and 84 s (bands at 214 k-points) on 16 vCPUs (AMD EPYC).", "r²SCAN single point with band energies (14 atoms, 90 k-points, bands at 30 k-points): 70 s on 4 vCPUs (AMD EPYC 9R14).", "r²SCAN+SOC single point with band energies (14 atoms, 48 k-points, with a search for the band edges over many further k-points): 3.7 min on 16 vCPUs (Intel Xeon).", "Together these used 96 vCPU-minutes."]}}